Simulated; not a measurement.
{"formula": "Sr2Rh3Sb4", "space_group": "Fmmm", "property": "relaxed structure and formation energy", "method": {"name": "r²SCAN", "program": "dft", "known_error": "On compounds other than oxides and halides in our tests, it missed measured formation enthalpies by 0.06 eV per atom and volumes by 1.6% on average. Its competing phases and elements may have used any of our builds. Put on one zero, their energies agreed within 0.13 meV per atom in nine of ten, but about one magnetic run in fifty ended in another state."}, "notes": ["A learned potential took the relaxation's first steps, and DFT finished it. No distortion of lower symmetry was looked for, except any that an order of spins or orbitals brings, so the crystal may be unstable against one.", "The values with spin–orbit coupling rest on a further run, with no atom moved and the spins started along c. All the others leave it out.", "The hull is built from a list of measured and predicted phases of these elements, in the same method. Most of those were relaxed by a learned potential and then loosely by DFT, which in a few left the potential's cell as it was.", "In our tests the cohesive energies of 22 transition metals missed by 0.4 eV per atom on average, and a compound carries its elements' errors in proportion.", "The states at the Fermi level are averaged over about 0.1 eV.", "A label such as Rh1 counts that element's sites, in the structure's order.", "The formation energy is relative to fcc Sr (ferromagnetic in r²SCAN, unlike the real metal; the moments lower that metal by about 8 meV per Sr atom), fcc Rh and rhombohedral Sb.", "Our list of phases has no other structure of this formula, so none was compared.", "The magnetic orders were compared without spin–orbit coupling, which is strong on Rh, and can change which is lowest."], "caution": "Some of these results are doubtful; see the notes after them.", "structure": {"cell": {"a": 6, "b": 10.667, "c": 13.556}, "sites": [["Sr", "8i", 0, 0, 0.3681], ["Rh", "4a", 0, 0, 0], ["Rh", "8e", 0.25, 0.25, 0], ["Sb", "16m", 0, 0.1625, 0.1451]], "relaxed_in": "r²SCAN", "before_relaxation": {"source": "a calculated one from the Alexandria database", "space_group": "Fmmm", "cell": {"a": 6.012, "b": 10.689, "c": 13.5}, "sites": [["Sr", "8i", 0, 0, 0.3696], ["Rh", "4a", 0, 0, 0], ["Rh", "8e", 0.25, 0.25, 0], ["Sb", "16m", 0, 0.1632, 0.1483]]}}, "values": {"formation_energy_eV_per_atom": -0.692, "energy_above_hull_meV_per_atom": 122, "cohesive_energy_eV_per_atom": 4.04, "band_gap_eV": 0.0, "states_at_fermi_level_per_eV_per_atom": 0.42, "unenhanced_sommerfeld_coefficient_mJ_per_K2_per_mol_of_atoms": 0.98, "density_g_per_cm3": 7.43, "volume_Å3_per_atom": 24.1, "magnetic_order": "ferromagnetic", "kind_of_order_is_decided_in_this_method": false, "net_moment_μB_per_formula_unit": 0.71, "formation_energy_with_spin_orbit_eV_per_atom": -0.691, "band_gap_with_spin_orbit_eV": 0.0, "states_at_fermi_level_with_spin_orbit_per_eV_per_atom": 0.43, "dimensions_of_bonding": 3, "is_polar": false, "nearest_neighbours_Å": {"Rh–Sb": 2.62, "Sr–Sb": 3.47}, "neighbours": {"Sr": "8 Sb (4 at 3.47, 2 at 3.48 and 2 at 3.60 Å), 6 Rh (2 at 3.49 and 4 at 3.54 Å) and 1 Sr at 3.58 Å", "Rh1": "4 Sb at 2.62 Å, 4 Rh at 3.06 Å and 4 Sr at 3.49 Å", "Rh2": "4 Sb at 2.64 Å, 4 Rh (2 at 3.00 and 2 at 3.06 Å) and 4 Sr at 3.54 Å", "Sb": "3 Rh (1 at 2.62 and 2 at 2.64 Å), 4 Sb (1 at 3.40, 1 at 3.47 and 2 at 3.53 Å) and 4 Sr (2 at 3.47, 1 at 3.48 and 1 at 3.60 Å)"}, "lowest_mixture_of_other_formulas": [{"formula": "SrRh2Sb2", "space_group": "P4/nmm", "share_of_atoms": 0.417, "formation_energy_eV_per_atom": -0.785, "structure_is_from": "OQMD"}, {"formula": "RhSb", "space_group": "Pnma", "share_of_atoms": 0.333, "formation_energy_eV_per_atom": -0.524, "structure_is_from": "the Materials Project"}, {"formula": "Sr5Sb4", "space_group": "Cmce", "share_of_atoms": 0.25, "formation_energy_eV_per_atom": -1.251, "structure_is_by_analogy": true}], "energy_above_that_mixture_meV_per_atom": 122}, "notes_on_the_results": {"notes": ["The magnetic order is undecided, since the lowest states are too close to rank with confidence. DFT often gives a metal weak moments that the real one lacks, so this one's may not be real."]}, "run_times": {"relaxation_and_ground_state": ["The learned potential PET-MAD, first guess at the structure, which DFT may not use (9 atoms): 10 s on 4 vCPUs (Intel Xeon).", "r²SCAN single point, 4 runs (9 atoms): from 14 s (48 k-points, spin-polarised) to 32 s (160 k-points, spin-polarised, light settings) on 4 vCPUs (Intel Xeon), summing to 91 s.", "r²SCAN single point, 10 runs (spin-polarised): from 9 s (18 atoms, 80 k-points, light settings) to 36 s (9 atoms, 8×8×8 k-mesh) on 16 vCPUs, summing to 3.4 min.", "r²SCAN relaxation, 2 runs (240 k-points, spin-polarised): 42 s (9 atoms, 6 steps) and 49 s (18 atoms, 4 steps) on 16 vCPUs.", "r²SCAN single point with band energies (9 atoms, 480 k-points, bands at 186 k-points, spin-polarised): 49 s on 16 vCPUs (Intel Xeon).", "r²SCAN single point with density of states (9 atoms, 5×5×5 k-mesh, 10×10×10 k-mesh for the density of states, spin-polarised): 9 s on 16 vCPUs (AMD EPYC).", "r²SCAN+SOC single point with density of states (9 atoms, 5×5×5 k-mesh, 10×10×10 k-mesh for the density of states): 34 s on 16 vCPUs (AMD EPYC).", "Together these used 1.8 vCPU-hours."]}}